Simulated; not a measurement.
{"series": "Crystals of M(C17H29)(C7H7) (C17H29 is CC(C)(C)c1cc(C(C)(C)C)[c-](C(C)(C)C)c1; C7H7 is C1=CC=C[CH-]C=C1)", "what_changes": "the metal M, or the crystal's form", "about": "These values are gathered from the members' own records, and the series may have further members that aren't given here. A pair of members is compared in the methods that have both. The methods disagree on it if two put it in opposite orders, each by more than any stated margin, and it's otherwise too close to tell if one is within that margin. Signs are counted likewise. A percentage is null where the mean size is within the margin. Agreement between methods doesn't show that they're right.", "quantities": [{"quantity": "the static energy of sublimation, in kJ/mol", "methods_and_checks": ["Plane-wave PAW DFT in VASP 6.6.1, at 520 eV, without spin–orbit coupling. rev-vdW-DF2 relaxed the crystal, with its cell and in its starting symmetry unless a mode at Γ proved clearly unstable, and the free molecule. r²SCAN-D4, r²SCAN+rVV10 and, in all but the dearest crystals, PBE0-D4 are single points on those structures. The compound is taken to stay this crystal and to evaporate whole: melting, other crystal forms, the loss of a ligand and decomposition weren't calculated, so a value doesn't show that it can be sublimed. In a check against measurements, rev-vdW-DF2 met our marks for enthalpies and temperatures, but missed our mark for changes between like compounds. They're mostly halides, carbonyls, cyclopentadienyls and β-diketonates, with no amide or alkoxide. Some vibrations, single points and gases' shapes were redone after its first scores. On 69 measured crystals the enthalpy's mean error was 13% in rev-vdW-DF2, 13% in r²SCAN-D4, 19% in r²SCAN+rVV10 and 11% in PBE0-D4, with biases of +8%, +3%, +17% and +3%. Part of that is the measurements', as two of one compound differ by 13% on average, in the 39 that have several. In rev-vdW-DF2 the change between 92 like pairs was off by 14 kJ/mol (81% of its mean size), with the right sign in 40 of the 53 changes of 10 kJ/mol or more. On 29, the kelvins at which a measured pressure is reached were off by 8%, 12%, 8% and 12%, in that order of methods, and the pressures by a mean 1.0, 1.6, 1.0 and 1.7 powers of ten. For the 16 metal-organics, hypothetical packings included, log10 of the calculated pressure over the measured one averaged +1.2, +1.9, +0.1 and +2.4, and 9 M(acac)3's entropies of sublimation were 12 to 20% too high, which r²SCAN+rVV10's high enthalpies offset. Hypothetical packings were off by 24% in 25 enthalpies and 15% in 6 temperatures, in rev-vdW-DF2. The worst temperature, ZrBr4's, was off by -44%."], "members": [{"member": "Ti(C17H29)(C7H7) in P2_1/c, hypothetical, packed as its analogue in COD 7019077", "rev-vdW-DF2": 125.8, "r²SCAN-D4": 107.3, "r²SCAN+rVV10": 130.7, "PBE0-D4": 98.3}, {"member": "Zr(C17H29)(C7H7) in P2_1/c, COD 7019077", "rev-vdW-DF2": 133.1, "r²SCAN-D4": 113.7, "r²SCAN+rVV10": 138.8, "PBE0-D4": 104.7}, {"member": "Hf(C17H29)(C7H7) in P2_1/c, hypothetical, packed as its analogue in COD 7019077", "rev-vdW-DF2": 132.9, "r²SCAN-D4": 113.0, "r²SCAN+rVV10": 138.4, "PBE0-D4": 104.7}], "agreement": {"margin": 2.0, "all methods": {"on_each_member's_sign": {"agree": 3, "disagree": 0}, "on_each_pair's_order": {"agree": 2, "disagree": 0, "too_close_to_tell": 1}}, "r²SCAN-D4 against rev-vdW-DF2": {"on_each_member's_sign": {"agree": 3, "disagree": 0}, "on_each_pair's_order": {"agree": 2, "disagree": 0, "too_close_to_tell": 1}, "mean_difference": -19.3, "mean_absolute_difference_as_percent_of_the_mean_size": 14.8, "mean_absolute_difference_in_changes_between_members_as_percent_of_their_mean_size": 19.2}, "r²SCAN+rVV10 against rev-vdW-DF2": {"on_each_member's_sign": {"agree": 3, "disagree": 0}, "on_each_pair's_order": {"agree": 2, "disagree": 0, "too_close_to_tell": 1}, "mean_difference": 5.37, "mean_absolute_difference_as_percent_of_the_mean_size": 4.1, "mean_absolute_difference_in_changes_between_members_as_percent_of_their_mean_size": 11.0}, "PBE0-D4 against rev-vdW-DF2": {"on_each_member's_sign": {"agree": 3, "disagree": 0}, "on_each_pair's_order": {"agree": 2, "disagree": 0, "too_close_to_tell": 1}, "mean_difference": -28.0, "mean_absolute_difference_as_percent_of_the_mean_size": 21.5, "mean_absolute_difference_in_changes_between_members_as_percent_of_their_mean_size": 12.3}}}]}